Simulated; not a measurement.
{"formula": "CaMg2Bi2", "space_group": "P-3m1", "property": "the band gap in LAK, TASK, mTASK or HLE17, semilocal stand-ins for a hybrid", "method": {"name": "a meta-GGA made for gaps, starting from the crystal as relaxed in r²SCAN+rVV10", "program": "VASP 6.6.1", "settings": {"functional": "LAK"}, "run_in": "LAK", "in_general": "Each meta-GGA is self-consistent on the ground state's structure and magnetic order, without spin–orbit coupling. In our tests against measured gaps, mean errors for s–p semiconductors and wide-gap insulators were: TASK +0.1 and −0.5 eV, mTASK +0.4 and +0.5, LAK −0.2 and −2.4, HLE17 −0.3 and −1.7, and r²SCAN −0.6 and −2.5. All were low for oxides with empty d shells, and TASK averaged −0.7 in oxides and fluorides. VASP gives the levels, and our own scripts find the band edges. Any check in GPAW calls Libxc through a wrapper of our own for LAK and HLE17, and makes some of its PAW files afresh."}, "structure": {"cell": {"a": 4.735, "c": 7.652}, "sites": [["Ca", "1a", 0, 0, 0], ["Mg", "2d", "1/3", "2/3", 0.3715], ["Bi", "2d", "1/3", "2/3", 0.7591]], "relaxed_in": "r²SCAN+rVV10", "starting_structure": "a measured one from the Crystallography Open Database"}, "values": {"band_gap_in_LAK_in_eV": 0.89, "excess_of_the_least_direct_gap_over_the_band_gap_in_LAK_in_eV": 0}, "notes_on_the_results": {"notes": ["Band gap in LAK, by VASP, on the structure that r²SCAN+rVV10 gave: 0.89 eV, direct, at Γ.", "Band gap in r²SCAN+rVV10 itself, by our DFT code in the ground state: 1.05 eV, indirect, from Γ to M."]}, "run_times": {"this_calculation": ["VASP, LAK ground state and band-edge search (5 atoms, 75 k-points): 1.9 min on 16 vCPUs (AMD EPYC)."]}}